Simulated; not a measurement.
{"formula": "LiInMo3O8", "space_group": "P3m1", "property": "point defect", "of": {"defect": "Li on In's site"}, "method": {"name": "r²SCAN supercell at one k-point, searched from several starting structures in PBEsol, corrected for its size, and set against HSE06's band edges", "program": "VASP 6.6.1, with our DFT code for the band edges and the permittivity, and pydefect 0.10.1 for the correction", "known_error": "This sort of defect wasn't checked systematically, but donors' levels deeper than 0.1 eV were 0.4 eV from measured ones on average, and anion vacancies' 0.6 eV, and localised holes were up to 0.8 eV too deep; formation energies were 0.5 eV off for Schottky and Frenkel pairs, nearly all in halides, and a like calculation of neutral oxygen vacancies was 0.8 eV off."}, "notes": ["Charges from 0 to −2 were calculated, in a supercell of 78 atoms whose images lie 9.9 Å apart. There, at one mean-value k-point, away from Γ, VASP relaxed eight defect structures with PBEsol, and then, with r²SCAN, the best at each charge that the defect held. A relaxation stops, often at its first step in the second functional, once it is predicted to gain under 4 meV more in the first or 8 meV in the second, and that gain is counted. One that runs out of steps may have up to 50 meV left. The size correction (after Kumagai and Oba) uses a static permittivity of 8.5 to 16.1 by axis.", "Only the nearest neighbours are listed, so longer bonds may be left out. In such a compound of Mo, HSE06's gap may be too wide as well as too narrow, and the levels' depths err with it. The edges' error also passes into the formation energies of charged states, and of those with a shallow or localised carrier.", "The remaining notes are on the crystal's structure and ground state.", "The gap in r²SCAN is typically 20 to 30% too narrow, by our tests."], "caution": "Some of these results are doubtful; see the notes after them.", "values": {"host_band_gap_eV": 2.68, "stable_charges": [0, -1, -2], "further_charges_may_be_stable": true, "transition_levels": [{"charges": "0/-1", "above_valence_band_eV": null, "below_conduction_band_eV": null}, {"charges": "-1/-2", "above_valence_band_eV": 1.0, "below_conduction_band_eV": 1.68, "kind": "hole localised at the defect"}], "formation_energy_with_fermi_level_at_valence_band_top_eV": {"0": null, "-1": 3.38, "-2": 4.38}, "formation_energy_with_fermi_level_in_mid_gap_eV": 1.69, "growth_for_these_energies": {"favours_the_defect": "most", "chemical_potentials_from_elements_at_0_K_eV": {"Li": -2.14, "In": -0.91}, "in_equilibrium_with": ["solid MoO₂ from the Materials Project", "solid Li₂MoO₄ from the Materials Project"]}, "opposite_growth": {"chemical_potentials_from_elements_at_0_K_eV": {"Li": -2.53, "In": -0.03}, "in_equilibrium_with": ["solid MoO₂ from the Materials Project", "solid InO from Alexandria"], "adds_to_formation_energy_eV": 1.26}, "unpaired_electrons": {"-1": 1, "-2": 0}}, "structure": {"cell": {"a": 5.737, "c": 5.02}, "sites": [["Li", "1a", 0, 0, 0], ["In", "1b", "1/3", "2/3", 0.0331], ["Mo", "3d", 0.813, 0.187, 0.555], ["O", "1a", 0, 0, 0.3604], ["O", "1c", "2/3", "1/3", 0.8352], ["O", "3d", 0.1587, 0.8413, 0.7795], ["O", "3d", 0.5007, 0.4993, 0.3174]], "relaxed_in": "r²SCAN", "starting_structure": "a calculated one from the Materials Project"}, "ground_state": {"method": "r²SCAN", "program": "our DFT code", "energy_above_hull_meV_per_atom": 0, "magnetic_order": "none"}, "notes_on_the_results": {"notes": ["Aligned by the mean electrostatic potential, HSE06's valence-band top lies 0.56 eV below r²SCAN's, and its conduction-band bottom 0.39 eV above r²SCAN's, whose gap is 1.73 eV with the supercell's settings. Unless it is said below, a deep level stays put while those edges move, so its depth changes by that edge's shift.", "The level (0/−1) isn't given: a further hole may well be held like the one before it, but this method can't show how deeply. At the level (−1/−2) the hole is localised on and around one Mo (one with 6 O neighbours). Its energy is taken from the orbital that it empties, in the distorted cell with that orbital filled, since r²SCAN would spread it out, and moves with the valence-band top from r²SCAN to HSE06. In our tests holes that spread this far over their neighbours came out 0.2 to 0.3 eV too deep in a cell of the usual size. It isn't known whether the defect can turn positive.", "At a charge of −2, it has 6 O at 2.18 to 2.22 Å, where In had 6 O at 2.15 to 2.19 Å. At a charge of −1 the defect has the localised hole. 34% of its orbital is on one Mo, with 38% in all on two more Mo nearby. The first Mo's 6 bonds to O, of 1.96 to 2.11 Å, shorten by between 0.01 and 0.06 Å. Farther out, one Li at 5.31 Å moves most, by 0.16 Å outwards.", "The following capture's numbers are only for information, and aren't settled, since the carrier is loosely trapped, and in GaN such a one's emission came out 0.8 eV too low. At a charge of −1 the defect can capture an electron from the conduction-band bottom, which frees 1.68 eV. The atoms then move, by 1.5 amu^½ Å in mass-weighted distance, and give 0.64 eV to phonons, so the emission peaks at 1.04 eV. Of that relaxation, 0.18 eV is the correction for the cell's size, mostly for the ions' polarisation beyond it. The motion and its forces are only those within the cell. By the forces that set off that motion, the phonons' mean energy is 64 meV, and so the Huang–Rhys factor is 10. That makes the band 0.47 eV wide at half its height in the cold, and 0.52 eV at 300 K. The two states' parabolas cross 0.42 eV up, which is the classical barrier to capture without light. Any error in HSE06's gap passes into these energies.", "By this method a hole also traps itself in the perfect crystal, by 0.43 eV, so no more than the rest of its depth binds it to the defect.", "These numbers aren't settled, and are only for information. With the Fermi level at the valence-band top, the formation energy came out at 3.19 eV or less at a charge of 0. A bound isn't a run's energy, but that of the next charge with a weakly bound carrier added.", "O₂ is taken as no richer than at 1000 K and 1 bar, and all else is at 0 K. With the Fermi level less than 0.49 eV below the conduction-band bottom its energy is below zero, so it would form until it had pushed the Fermi level back."]}, "run_times": {"this_property": ["Our DFT code, r²SCAN single point (13 atoms, 80 k-points): 7 s on 4 vCPUs (Intel Xeon).", "Our DFT code, HSE06 single point with band energies (13 atoms, 80 k-points, bands at 2 k-points): 38 s on 16 vCPUs (Intel Xeon).", "Our DFT code, r²SCAN single point with band energies (13 atoms, 150 k-points, bands at 4 k-points): 11 s on 4 vCPUs (Intel Xeon).", "Our DFT code, r²SCAN DFPT Γ-point phonons, permittivity and Born charges with their ground state (13 atoms, 150 k-points, further k-points of its own for the field's response): 49 s on 16 vCPUs (Intel Xeon).", "pydefect, finite-size charge corrections, 10 runs: 2 to 4 s each on 4 vCPUs (AMD EPYC), summing to 24 s.", "Its runs, timed or not, include those on the perfect crystal, and any on an element, but not those behind its hull of competing phases."]}}